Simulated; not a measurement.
{"material": "amorphous SiO₂/largely crystalline HfO₂ with an oxide layer of 50% Lu and 50% Sc", "family": "dipole layers between amorphous silica and largely crystalline hafnia", "design": {"dopant": "Sc", "codopant": "Lu", "share": 50}, "added_cations_1e14_per_cm2": {"Lu": 3.63, "Sc": 3.63}, "method": "Learned potentials made this structure. NEP89 quenched the two films, and PET-MAD relaxed them, and then, with every mass set to 25 u, melted the middle of the stack at 5000 K, held it at 3200 K for 4.5 ps, cooled it to 1400 K in 9 ps and then to 100 K, and relaxed it. r²SCAN at 500 eV (PAW, Γ point, dipole correction) then relaxed it for up to 12 steps, towards 0.12 eV/Å. Atoms tagged 0 stayed where the potentials put them, and those tagged 2 moved as one body. The undoped stacks' and crystalline oxides' values were calculated beforehand in the DFT code, with the same PAW files. A threshold shift is the vacuum step of a blank, which is the same stack with a layer of HfO₂, less this stack's.", "check_against_measurements": "This method missed its check: for six elements, differences between mean shifts were 0.32 V off, where 0.25 was allowed and predicting no change gives 0.44. That supports a large change's direction, and not its size. The other quantities are unchecked. No measured shift was compared for Lu. Measured with Sc alone, in other stacks: −0.05 V for a whole film of its oxide, with fixed charge taken out (Adachi et al., ECS Transactions 11(4), 157, 2007).", "limits": "There is no silicon channel, gate metal or fixed charge, and the layer was put at the interface by hand. The potentials have no explicit long-range electrostatics. PET-MAD's energies favour large dipoles more than r²SCAN's do, so it probably exaggerates differences between layers. The slab's free faces can set its gap. The melt's height is fixed by an assumed volume for each oxide, which the added thickness mostly repeats.", "note": "This is one small glass. Its step scatters from glass to glass by 0.6 to 1.2 V, depending on the layer, so only the mean of many is a prediction. A state's shares are as the DFT code divides it among the atoms, and another division would give other shares.", "zero_of_the_shifts": "The blank only adds HfO₂ to HfO₂, which should shift nothing, yet its vacuum step lies 0.26 ± 0.05 V from that of the stack with no layer, for an unknown cause. So the zero of these shifts is unsure by about that much, and those from the blank were mostly more negative than the measured ones. This layer's mean shift is negative from the blank and positive from the stack with no layer, so the calculation doesn't show which way it moves a threshold.", "threshold_shift_of_all_cells_V": {"mean": -0.151, "standard_error": 0.079, "cells": 128, "mean_from_the_stack_with_no_layer": 0.113}, "r2SCAN": {"vacuum_step_hafnia_less_silica_eV": -2.533, "slab_gap_eV": 3.417, "highest_filled_state_shares": {"Si": 0.02, "O": 0.95, "Hf": 0.0, "Sc": 0.01, "Lu": 0.01}, "lowest_empty_state_shares": {"Si": 0.01, "O": 0.44, "Hf": 0.51, "Sc": 0.04, "Lu": 0.0}, "threshold_shift_V": 0.229, "largest_force_left_eV_per_angstrom": 0.377, "dopants": {"Lu": {"effective_coordination_number": 5.81, "oxygen_bond_angstrom": 2.24, "share_of_its_oxygens_on_Si": 0.71, "share_of_its_oxygens_on_Hf": 0.29}, "Sc": {"effective_coordination_number": 4.8, "oxygen_bond_angstrom": 2.073, "share_of_its_oxygens_on_Si": 0.47, "share_of_its_oxygens_on_Hf": 0.65}}, "Si_O_Si_bridges": 38, "oxygens_on_one_Si": 20, "O_O_bonds": 0}, "structure_from_the_learned_potentials": {"cell_angstrom": [10.5, 10.5, 29.0], "elements": "Si O Si Si Si O O Si O O Si O O O O O Si O Si O O O O Si O Si Si O O O O Si O O O Si Si Si O O O Si Si Si Si O Si O O O O O O Si O O Si O O O O O O O O O Si O O Si O O Hf Hf O O O O Hf O Hf O O O O O O O Hf O O O O Hf Hf O O O Hf Hf O O Hf Hf O O O Hf O O O O O O O Hf Hf O Hf O O O O O O O O Hf O Hf O Hf Hf O O Hf O Hf O Hf O Hf Hf O O Sc O O O O O Lu Lu O O Sc Lu Sc O O Sc Lu O O", "tags": "00010100000110000111010101100011010000111011011010101100001101001110101121222121112211121121222212212221221122112221221111221112121121122122111111111111111111111111", "positions_angstrom": [[4.517, 4.554, 6.248], [3.075, 4.313, 6.942], [4.161, 9.939, 6.266], [7.591, 0.924, 12.396], [8.043, 7.101, 6.331], [4.173, 0.799, 10.292], [4.951, 3.144, 5.592], [3.866, 0.668, 8.746], [1.1, 3.578, 8.608], [8.564, 9.489, 8.697], [5.426, 1.963, 6.609], [10.452, 9.516, 10.812], [9.896, 8.398, 13.077], [9.339, 2.092, 8.337], [1.422, 2.11, 6.501], [8.844, 5.83, 5.735], [1.598, 0.598, 7.082], [8.022, 6.533, 12.993], [4.782, 0.394, 11.721], [8.225, 0.427, 10.955], [9.036, 8.365, 6.393], [3.949, 4.771, 10.973], [6.899, 2.22, 7.174], [8.394, 5.978, 16.913], [2.257, 0.732, 8.56], [5.464, 5.354, 11.219], [8.872, 9.584, 10.311], [7.51, 6.721, 7.829], [4.508, 1.939, 7.963], [8.569, 0.456, 6.44], [1.891, 9.084, 12.888], [9.122, 7.268, 12.118], [5.689, 4.797, 7.355], [2.611, 6.614, 12.418], [2.621, 10.382, 6.046], [6.006, 6.187, 8.128], [9.541, 4.578, 6.45], [8.461, 1.982, 6.955], [5.268, 9.409, 11.684], [5.976, 5.82, 9.714], [8.24, 8.229, 11.063], [9.264, 9.726, 7.23], [2.866, 5.018, 12.162], [2.662, 7.748, 13.531], [1.624, 3.633, 7.055], [0.262, 0.537, 13.015], [0.384, 9.58, 12.408], [5.227, 0.574, 5.794], [1.827, 7.273, 14.841], [0.638, 4.596, 6.191], [1.484, 4.384, 11.617], [5.017, 7.252, 7.407], [6.704, 8.06, 14.675], [2.515, 3.075, 16.211], [9.304, 4.631, 8.084], [4.519, 5.859, 5.257], [5.155, 7.275, 5.78], [0.322, 10.137, 7.274], [7.543, 10.076, 13.309], [3.808, 0.915, 12.919], [6.736, 7.377, 5.396], [7.213, 5.532, 15.961], [4.384, 8.617, 5.359], [4.37, 9.854, 7.905], [10.101, 6.217, 11.392], [9.744, 3.677, 10.526], [10.404, 4.624, 11.687], [8.979, 3.137, 5.933], [3.381, 2.037, 15.3], [10.008, 3.449, 8.969], [3.362, 4.289, 13.487], [9.821, 4.171, 13.105], [3.613, 2.906, 22.222], [1.903, 6.635, 19.464], [8.856, 1.496, 21.737], [3.615, 1.534, 23.697], [1.866, 4.024, 21.92], [3.91, 0.674, 19.125], [0.114, 2.91, 22.218], [0.119, 2.423, 20.087], [5.439, 2.04, 19.461], [1.967, 7.956, 17.912], [5.362, 1.496, 21.736], [3.611, 6.794, 23.668], [0.953, 5.637, 17.964], [8.272, 7.403, 17.77], [7.248, 2.822, 20.143], [1.868, 9.281, 21.908], [5.132, 6.77, 19.556], [6.044, 2.722, 17.677], [7.114, 4.355, 23.741], [8.834, 5.036, 18.233], [3.61, 4.352, 23.743], [0.117, 8.164, 22.189], [5.362, 5.502, 23.306], [8.862, 4.021, 21.926], [6.767, 0.446, 19.389], [3.619, 9.59, 23.727], [8.866, 0.24, 23.314], [0.787, 7.187, 16.447], [5.361, 4.022, 21.931], [0.116, 4.355, 23.735], [7.116, 8.161, 22.193], [5.172, 8.302, 15.898], [0.113, 6.794, 23.66], [5.359, 6.749, 21.714], [3.65, 2.895, 20.117], [8.778, 6.554, 19.625], [5.371, 9.279, 21.911], [1.866, 6.754, 21.71], [1.759, 2.696, 17.699], [4.735, 6.517, 16.386], [7.111, 1.536, 23.698], [0.118, 9.592, 23.727], [0.115, 1.535, 23.688], [8.737, 1.515, 19.625], [3.618, 8.162, 22.19], [7.111, 6.795, 23.669], [5.465, 4.67, 16.794], [3.438, 8.153, 20.042], [9.732, 5.991, 16.003], [1.127, 3.589, 15.502], [8.858, 6.751, 21.711], [7.12, 9.591, 23.732], [6.163, 5.462, 18.577], [3.556, 5.616, 19.503], [10.477, 7.45, 19.981], [1.865, 5.502, 23.299], [3.695, 9.713, 16.409], [7.111, 2.908, 22.224], [1.464, 0.08, 18.513], [7.237, 9.272, 18.439], [8.863, 5.502, 23.301], [4.009, 8.454, 14.122], [7.174, 7.801, 20.048], [5.368, 0.24, 23.315], [1.869, 1.498, 21.735], [10.364, 0.21, 17.063], [8.866, 9.279, 21.909], [1.869, 0.24, 23.313], [9.086, 10.146, 18.752], [2.027, 1.808, 19.485], [3.292, 9.472, 18.352], [5.248, 8.435, 18.237], [6.05, 1.421, 12.063], [6.38, 8.14, 12.664], [8.861, 0.69, 15.63], [1.027, 0.809, 15.621], [6.232, 4.252, 12.192], [6.85, 9.69, 16.563], [5.35, 6.663, 12.116], [4.796, 2.851, 13.536], [2.761, 0.11, 14.62], [9.327, 2.091, 17.782], [3.58, 4.173, 16.669], [10.415, 3.916, 17.122], [10.201, 2.213, 14.25], [7.579, 2.189, 16.245], [8.203, 2.144, 13.24], [6.181, 3.351, 15.101], [8.259, 9.321, 15.006], [7.768, 4.49, 13.829], [10.122, 8.848, 16.272], [8.927, 3.442, 15.631]]}, "structure_after_r2SCAN": {"cell_angstrom": [10.5, 10.5, 29.0], "elements": "Si O Si Si Si O O Si O O Si O O O O O Si O Si O O O O Si O Si Si O O O O Si O O O Si Si Si O O O Si Si Si Si O Si O O O O O O Si O O Si O O O O O O O O O Si O O Si O O Hf Hf O O O O Hf O Hf O O O O O O O Hf O O O O Hf Hf O O O Hf Hf O O Hf Hf O O O Hf O O O O O O O Hf Hf O Hf O O O O O O O O Hf O Hf O Hf Hf O O Hf O Hf O Hf O Hf Hf O O Sc O O O O O Lu Lu O O Sc Lu Sc O O Sc Lu O O", "tags": "00010100000110000111010101100011010000111011011010101100001101001110101121222121112211121121222212212221221122112221221111221112121121122122111111111111111111111111", "positions_angstrom": [[4.517, 4.554, 6.248], [3.075, 4.313, 6.942], [4.161, 9.939, 6.266], [7.45, 0.896, 12.334], [8.043, 7.101, 6.331], [4.123, 0.824, 10.292], [4.951, 3.144, 5.592], [3.866, 0.668, 8.746], [1.1, 3.578, 8.608], [8.564, 9.489, 8.697], [5.426, 1.963, 6.609], [10.401, 9.674, 10.79], [9.871, 8.42, 12.989], [9.339, 2.092, 8.337], [1.422, 2.11, 6.501], [8.844, 5.83, 5.735], [1.598, 0.598, 7.082], [7.866, 6.662, 12.953], [4.623, 0.365, 11.733], [8.102, 0.467, 10.895], [9.036, 8.365, 6.393], [3.839, 4.78, 10.842], [6.899, 2.22, 7.174], [8.094, 6.224, 16.612], [2.257, 0.732, 8.56], [5.364, 5.315, 11.141], [8.82, 9.645, 10.286], [7.51, 6.721, 7.829], [4.508, 1.939, 7.963], [8.569, 0.456, 6.44], [1.89, 9.12, 12.77], [8.994, 7.343, 12.06], [5.689, 4.797, 7.355], [2.508, 6.679, 12.232], [2.621, 10.382, 6.046], [6.006, 6.187, 8.128], [9.541, 4.578, 6.45], [8.461, 1.982, 6.955], [5.047, 9.362, 11.708], [5.958, 5.832, 9.708], [8.195, 8.295, 10.987], [9.264, 9.726, 7.23], [2.762, 5.081, 12.024], [2.613, 7.757, 13.394], [1.624, 3.633, 7.055], [0.333, 0.516, 13.109], [0.357, 9.602, 12.358], [5.227, 0.574, 5.794], [1.727, 7.328, 14.683], [0.638, 4.596, 6.191], [1.358, 4.442, 11.558], [5.017, 7.252, 7.407], [6.516, 8.065, 14.799], [2.287, 3.332, 16.012], [9.304, 4.631, 8.084], [4.519, 5.859, 5.257], [5.155, 7.275, 5.78], [0.322, 10.137, 7.274], [7.403, 10.019, 13.214], [3.627, 0.934, 12.889], [6.736, 7.377, 5.396], [6.879, 5.61, 15.785], [4.384, 8.617, 5.359], [4.37, 9.854, 7.905], [9.945, 6.265, 11.325], [9.668, 3.677, 10.507], [10.282, 4.694, 11.619], [8.979, 3.137, 5.933], [3.105, 2.205, 15.166], [10.008, 3.449, 8.969], [3.271, 4.4, 13.37], [9.646, 4.267, 13.022], [3.164, 3.071, 21.985], [1.461, 6.806, 19.203], [8.407, 1.66, 21.5], [3.166, 1.699, 23.46], [1.416, 4.189, 21.683], [3.491, 0.894, 18.871], [-0.335, 3.074, 21.981], [-0.295, 2.677, 19.86], [5.023, 2.182, 19.303], [1.512, 8.178, 17.71], [4.912, 1.66, 21.499], [3.161, 6.958, 23.43], [0.702, 5.784, 17.58], [7.819, 7.576, 17.536], [6.835, 3.024, 19.937], [1.419, 9.445, 21.671], [4.722, 6.947, 19.136], [5.74, 2.886, 17.55], [6.664, 4.519, 23.504], [8.606, 5.236, 17.858], [3.16, 4.516, 23.506], [-0.333, 8.329, 21.952], [4.912, 5.667, 23.069], [8.412, 4.186, 21.689], [6.398, 0.65, 19.255], [3.17, 9.755, 23.49], [8.417, 0.404, 23.077], [0.514, 7.305, 16.166], [4.912, 4.187, 21.693], [-0.334, 4.519, 23.498], [6.667, 8.325, 21.956], [4.921, 8.456, 15.919], [-0.337, 6.959, 23.423], [4.91, 6.914, 21.477], [3.249, 3.089, 19.907], [8.149, 6.547, 19.39], [4.921, 9.443, 21.674], [1.416, 6.918, 21.473], [1.537, 2.981, 17.513], [4.633, 6.748, 16.874], [6.661, 1.701, 23.461], [-0.332, 9.756, 23.49], [-0.334, 1.7, 23.45], [8.327, 1.738, 19.416], [3.168, 8.326, 21.953], [6.661, 6.959, 23.432], [5.3, 4.738, 16.76], [2.979, 8.324, 19.8], [9.339, 6.35, 15.614], [0.908, 3.838, 15.293], [8.408, 6.915, 21.474], [6.671, 9.756, 23.495], [6.099, 5.575, 18.686], [3.159, 5.805, 19.236], [9.965, 7.354, 19.666], [1.416, 5.667, 23.062], [3.279, 9.759, 16.181], [6.661, 3.072, 21.986], [1.065, 0.294, 18.385], [6.886, 9.489, 18.314], [8.414, 5.666, 23.064], [4.03, 8.242, 14.028], [6.736, 8.012, 19.823], [4.919, 0.404, 23.078], [1.42, 1.662, 21.498], [10.022, 0.34, 16.941], [8.416, 9.444, 21.672], [1.419, 0.405, 23.075], [8.717, 10.358, 18.595], [1.631, 2.03, 19.272], [2.873, 9.66, 18.162], [4.858, 8.867, 18.142], [5.898, 1.368, 12.095], [6.083, 8.107, 12.788], [8.562, 0.779, 15.506], [0.717, 1.138, 15.64], [6.115, 4.19, 12.085], [6.48, 9.928, 16.428], [5.239, 6.571, 12.109], [4.625, 2.882, 13.443], [2.33, 0.325, 14.495], [8.987, 2.269, 17.596], [3.412, 4.416, 16.404], [10.151, 4.04, 16.916], [10.014, 2.333, 14.111], [7.348, 2.292, 16.084], [8.09, 2.126, 13.13], [5.98, 3.413, 14.998], [8.019, 9.384, 14.979], [7.585, 4.595, 13.695], [9.881, 9.02, 16.082], [8.713, 3.557, 15.443]]}, "run_times": ["melt and quench of 2 cells with the learned potential PET-MAD, 64 runs (164 atoms): 2,068 to 5,318 s each on 4 vCPUs (AMD EPYC, Intel Xeon).", "r²SCAN relaxation, 128 runs (164 atoms): 130 to 958 s each on 16 vCPUs (AMD EPYC, Intel Xeon).", "HSE06 single point, 4 runs (164 atoms): 495 to 709 s each on 16 vCPUs (AMD EPYC)."]}